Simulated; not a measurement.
{"formula": "Co5Ni3", "space_group": "Cmmm", "property": "Bader charges", "method": {"name": "r²SCAN, with Bader's analysis of the density", "program": "our DFT code", "known_error": "In our tests on over 100 crystals, our DFT code's and VASP's mean charges of an element differed by 0.01 e in the median, and by about 0.3 e at most, in perchlorates, where our DFT code's match a calculation with all the electrons."}, "notes": ["Sites are numbered by element in the order of the structure's list, and are given only where an element's atoms differ by 0.05 e or more.", "A Bader charge is not an oxidation state: in a salt it's usually smaller, and in an alloy it also counts how the atoms share the space.", "Our own script averages the atoms' charges, and gives any maximum of the density on a bond between two like atoms of a non-metal or metalloid to those atoms.", "Electrons between the atoms, as in an electride, count as an atom's unless the density has a maximum there.", "The remaining notes are on the crystal's structure and ground state.", "r²SCAN puts the magnetic metals Cr, Fe and Co too low in energy beside many of their compounds, so one that has been made can seem unstable, most of all where that element is among its competing phases.", "r²SCAN can give a metal moments that are too large, or that the real one lacks, and can choose the wrong order."], "values": {"mean_charges_e": {"Co": 0.1, "Ni": -0.17}, "charges_of_unlike_sites_e": {"Co1": 0.06, "Co2": 0.11, "Co3": 0.11, "Ni1": -0.13, "Ni2": -0.19}, "mean_basin_volumes_Å3": {"Co": 10.5, "Ni": 10.8}}, "structure": {"cell": {"a": 6.932, "b": 7.09, "c": 3.466}, "sites": [["Co", "2a", 0, 0, 0], ["Co", "4e", 0.25, 0.25, 0], ["Co", "4j", 0, 0.2476, 0.5], ["Ni", "2b", 0.5, 0, 0], ["Ni", "4h", 0.2541, 0, 0.5]], "relaxed_in": "r²SCAN", "starting_structure": "a calculated one from the Alexandria database"}, "ground_state": {"method": "r²SCAN", "program": "our DFT code", "energy_above_hull_meV_per_atom": 20, "magnetic_order": "ferromagnetic"}, "run_times": {"this_property": ["Our DFT code, r²SCAN single point with Bader charges (8 atoms, 1,000 k-points, spin-polarised): 46 s on 16 vCPUs (AMD EPYC)."]}}